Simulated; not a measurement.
{"formula": "Tc(SO4)2", "space_group": "C2/c", "property": "band gap", "method": {"name": "HSE06, without phonons or spin–orbit coupling", "program": "dft", "known_error": "In our one test on a magnet of a 4d or 5d metal HSE06's gap was about 2 eV wider than the measured one, and in 44 magnetic insulators of 3d metals it missed by 0.7 eV on average."}, "notes": ["HSE06's band edges were sought on its k-mesh, at points where the ground state's bands lie at or near their edges, and where its own levels pointed to a narrower gap. So a place that symmetry doesn't fix is usually taken from those bands, and is only rough.", "Excitations within a partly filled d shell can absorb light far below this gap.", "Coordinates of k are in the reciprocal axes of the conventional cell.", "The remaining notes are on the crystal's structure and ground state.", "r²SCAN+rVV10 can choose the wrong magnetic order, or give one to a crystal that really has none."], "values": {"band_gap_eV": 3.69, "gap_type": "indirect", "valence_top_at": "zone-boundary point k = (1, 0, −0.5)", "conduction_bottom_at": "Γ", "least_direct_gap_eV": 3.72, "least_direct_gap_at": "near k = (0.15, 0.05, −0.42)"}, "structure": {"cell": {"a": 12.395, "b": 6.67, "c": 9.207, "beta": 129.46}, "sites": [["Tc", "4e", 0, 0.0154, 0.25], ["S", "8f", 0.0919, 0.2481, 0.5431], ["O", "8f", 0.0529, 0.2298, 0.1511], ["O", "8f", 0.0792, 0.2042, 0.6907], ["O", "8f", 0.1618, 0.0707, 0.526], ["O", "8f", 0.1573, 0.4355, 0.5754]], "relaxed_in": "r²SCAN+rVV10", "starting_structure": "a calculated one from the Alexandria database"}, "ground_state": {"method": "r²SCAN+rVV10", "program": "dft", "energy_above_hull_meV_per_atom": 11, "band_gap_eV": 2.28, "magnetic_order": "antiferromagnetic"}, "run_times": {"this_property": ["HSE06 single point with band energies (22 atoms, 3×3×3 k-mesh, bands at 8 k-points, spin-polarised): 1.8 min on 16 vCPUs (Intel Xeon)."]}}